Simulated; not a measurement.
{"property": "how strain changes a point defect's energies", "host": "fcc Rh", "formula": "Rh", "defect": "Si on a site of Rh", "symbol": "Si_Rh", "method": "Plane-wave PAW DFT, in a supercell of 108 sites with 6×6×6 k-points, Methfessel–Paxton smearing of 0.2 eV and the defect's own symmetry, at 0 K and without vibrations, dispersion or spin–orbit coupling. It started on that site and was rattled and relaxed, and no other site was searched. PBEsol relaxed the atoms to 0.005 eV/Å without strain, and to 0.01 at each strain of the series. r²SCAN and RPBE each moved the atoms again, without strain. Each method has its own lattice and elastic constants, and its cutoff's middle is 390 eV in PBEsol, 450 eV in r²SCAN and 390 eV in RPBE. Each relaxed cell was searched for lower electronic states of that symmetry. A strained one starts from the unstrained structure and magnetic order, so another form may come lower under strain. Dipoles come from the stress less the perfect supercell's, averaged over the defect's own symmetry.", "known_error": "On about 4×4×4 k-points the main method (PBEsol, or RPBE in Fe, Co and Ni) missed 63 measured volumes of solutes and vacancies in elemental metals by just over 25% of their mean size on average, with every clear sign right, which narrowly fails a mark that was set beforehand. It was worst in iron and for both vacancies that were checked, whose contractions came out about twice the measured ones. No compound was checked. The series' departures from straight lines depend on the k-mesh, and are unsure.", "definitions": "Strain and stress are positive in tension. The conventional cell's a lies along x and its b in the plane of x and y, and tensors are listed as xx, yy, zz, yz, xz and xy. The elastic dipole is minus the formation energy's slope in the strain, with the atoms' chemical potentials fixed. The relaxation volume is that energy's slope in the pressure, where 1 Å³ is 6.24 meV/GPa. It's the crystal's change of volume at a fixed number of sites. An atom's listed neighbours are only its nearest, and may leave out bonds that are over about a tenth longer. Under biaxial strain the crystal is a film on the named plane with a free face, and under uniaxial stress a bar along the named direction with free sides, both by linear elasticity.", "notes": [], "host_crystal": {"space_group": "Fm-3m", "a_b_c_Å": {"PBEsol": [3.78, 3.78, 3.78], "r²SCAN": [3.8, 3.8, 3.8], "RPBE": [3.853, 3.853, 3.853]}, "volume_per_atom_Å3": {"PBEsol": 13.5, "r²SCAN": 13.72, "RPBE": 14.3}, "bulk_modulus_GPa": {"PBEsol": 296, "r²SCAN": 282, "RPBE": 239}, "elastic_constants_in_PBEsol_GPa": {"C11": 473, "C12": 208, "C44": 214}}, "structure_in_PBEsol": {"point_group_within_0.04_Å": "m-3m", "in_words": "One Si has 12 Rh at 2.65 Å, and lies on a site of Rh, which in the perfect crystal has 12 neighbours at a mean 2.67 Å.", "nearest_atoms_Å": ["Si 0.00 0.00 0.00", "Rh 1.87 1.87 0.00", "Rh 1.87 0.00 1.87", "Rh 1.87 0.00 -1.87", "Rh -1.87 1.87 0.00", "Rh -1.87 -1.87 0.00", "Rh 0.00 -1.87 -1.87", "Rh -1.87 0.00 1.87", "Rh 0.00 1.87 1.87", "Rh 0.00 -1.87 1.87", "Rh 1.87 -1.87 0.00", "Rh -1.87 0.00 -1.87", "Rh 0.00 1.87 -1.87"]}, "Bader_charges_and_volumes_in_PBEsol": "Si +0.74 e and 10.5 Å³", "elastic_dipole_eV": {"PBEsol": [-2.7, -2.7, -2.7, 0.0, 0.0, 0.0], "r²SCAN": [-3.0, -3.0, -3.0, 0.0, 0.0, 0.0], "RPBE": [-2.8, -2.8, -2.8, 0.0, 0.0, 0.0]}, "relaxation_volume_Å3": {"PBEsol": -1.5, "r²SCAN": -1.7, "RPBE": -1.9}, "slopes_of_the_formation_energy": {"meV_per_%_of_biaxial_strain": {"(1 1 1)": {"PBEsol": 40, "r²SCAN": 44, "RPBE": 42}}, "meV_per_%_of_strain_under_uniaxial_stress": {"[1 0 0]": {"PBEsol": 11, "r²SCAN": 12, "RPBE": 11}}}, "agreement_of_the_methods": "Each of the defect's volumes and slopes has 3 methods. Of the 3 that aren't close to zero, they agree on every sign, and their range is a median 10% of the largest size.", "series_in_PBEsol": {"hydrostatic_pressure": {"volume_change_%": [-1.5, 0.0, 1.5], "pressure_GPa": [4.63, 0.0, -4.26], "defect": {"change_in_formation_energy_meV": [-43, 0, 39], "mean_distance_from_Si_to_its_12_nearest_Rh_Å": [2.637, 2.65, 2.663]}}, "biaxial_strain_on_(1 1 1)": {"strain_%": [-2.0, -1.0, 0.0, 1.0, 2.0], "stress_GPa": [-14.8, -6.96, 0.0, 6.14, 11.53], "volume_change_per_unit_strain": 1.47, "defect": {"change_in_formation_energy_meV": [-115, -49, 0, 31, 44], "mean_distance_from_Si_to_its_12_nearest_Rh_Å": [2.624, 2.637, 2.65, 2.664, 2.677]}}, "uniaxial_stress_along_[1 0 0]": {"strain_%": [-1.0, 0.0, 1.0], "stress_GPa": [-3.49, 0.0, 3.43], "volume_change_per_unit_strain": 0.39, "defect": {"change_in_formation_energy_meV": [-16, 0, 5], "mean_distance_from_Si_to_its_12_nearest_Rh_Å": [2.646, 2.65, 2.653]}}}, "run_times": ["PBEsol relaxation, in the DFT code (108 atoms): 27 s on 32 vCPUs (AMD EPYC).", "PBEsol relaxation and search for lower states of the perfect supercell, in the DFT code (108 atoms): 90 s on 32 vCPUs (AMD EPYC).", "PBEsol relaxation and search for lower states, in the DFT code (108 atoms): 214 s on 32 vCPUs (AMD EPYC).", "PBEsol relaxations and searches for lower states under strain of the perfect supercell, in the DFT code, 3 runs (108 atoms): 235 to 547 s each on 32 vCPUs (AMD EPYC).", "PBEsol relaxations and searches for lower states under strain, in the DFT code, 3 runs (108 atoms): 411 to 809 s each on 32 vCPUs (AMD EPYC).", "r²SCAN relaxation and search for lower states of the perfect supercell, in the DFT code (108 atoms): 166 s on 32 vCPUs (AMD EPYC).", "r²SCAN relaxation and search for lower states, in the DFT code (108 atoms): 362 s on 32 vCPUs (AMD EPYC).", "RPBE relaxation and search for lower states of the perfect supercell, in the DFT code (108 atoms): 82 s on 32 vCPUs (AMD EPYC).", "RPBE relaxation and search for lower states, in the DFT code (108 atoms): 213 s on 32 vCPUs (AMD EPYC)."]}